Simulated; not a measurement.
{"formula": "CuSO4·H2O", "space_group": "P-1", "property": "Raman spectrum", "method": {"name": "harmonic modes at Γ, from force constants by displacements in r²SCAN, and Raman tensors by perturbation theory in PBEsol, with Placzek's formula for a powder's areas at 532 nm and 300 K, off resonance", "program": "The DFT code, with our own scripts for the modes, their symmetries and their areas", "known_error": "In our tests on 11 magnets with a gap, ten of them with a U, half of 62 measured Raman lines were met within 1.2%, and nine in ten within 3.8%."}, "notes": ["Strongest means of largest area. Widths aren't calculated, and a narrow line may stand taller.", "At third order the DFT code takes a magnet only in a GGA without a U, whose gap is usually far too narrow, and the response may then be several times too large. So the lines' areas, the permittivity and any longitudinal frequency are unsettled, and nothing that rests on them counts as a value.", "Only a few kinds of bond are examined in naming a mode's motion, so it may also stretch others.", "Scattering by magnons is left out.", "The remaining notes are on the crystal's structure and ground state.", "r²SCAN can choose the wrong magnetic order, or give one to a crystal that really has none."], "caution": "Some of these results are doubtful; see the notes after them.", "values": {"lines_allowed_by_symmetry": 24, "strongest_line_cm-1": null, "strongest_line_percent_of_area": null, "strongest_line_efficiency_1e-9_per_cm_per_sr": null, "total_efficiency_1e-9_per_cm_per_sr": null, "lines": [{"frequency_cm-1": 83, "symmetry": "Ag", "area_percent_of_strongest": null, "kinetic_energy_and_motion": "O 85%"}, {"frequency_cm-1": 115, "symmetry": "Ag", "area_percent_of_strongest": null, "kinetic_energy_and_motion": "O 88%; turns SO₄ groups"}, {"frequency_cm-1": 131, "symmetry": "Ag", "area_percent_of_strongest": null, "kinetic_energy_and_motion": "O 78%, S 21%; shifts SO₄ groups"}, {"frequency_cm-1": 160, "symmetry": "Ag", "area_percent_of_strongest": null, "kinetic_energy_and_motion": "O 75%, S 21%; shifts SO₄ groups"}, {"frequency_cm-1": 215, "symmetry": "Ag", "area_percent_of_strongest": null, "kinetic_energy_and_motion": "O 94%"}, {"frequency_cm-1": 249, "symmetry": "Ag", "area_percent_of_strongest": null, "kinetic_energy_and_motion": "O 89%"}, {"frequency_cm-1": 260, "symmetry": "Ag", "area_percent_of_strongest": null, "kinetic_energy_and_motion": "O 85%; shifts H₂O groups"}, {"frequency_cm-1": 282, "symmetry": "Ag", "area_percent_of_strongest": null, "kinetic_energy_and_motion": "O 82%"}, {"frequency_cm-1": 373, "symmetry": "Ag", "area_percent_of_strongest": null, "kinetic_energy_and_motion": "O 91%; shifts H₂O groups"}, {"frequency_cm-1": 409, "symmetry": "Ag", "area_percent_of_strongest": null, "kinetic_energy_and_motion": "O 99%; bends SO₄ groups"}, {"frequency_cm-1": 486, "symmetry": "Ag", "area_percent_of_strongest": null, "kinetic_energy_and_motion": "O 52%, H 44%"}, {"frequency_cm-1": 522, "symmetry": "Ag", "area_percent_of_strongest": null, "kinetic_energy_and_motion": "O 51%, H 48%"}, {"frequency_cm-1": 592, "symmetry": "Ag", "area_percent_of_strongest": null, "kinetic_energy_and_motion": "O 78%, S 21%; bends SO₄ groups"}, {"frequency_cm-1": 607, "symmetry": "Ag", "area_percent_of_strongest": null, "kinetic_energy_and_motion": "O 74%, S 24%; bends SO₄ groups"}, {"frequency_cm-1": 651, "symmetry": "Ag", "area_percent_of_strongest": null, "kinetic_energy_and_motion": "O 75%, S 23%; bends SO₄ groups"}, {"frequency_cm-1": 872, "symmetry": "Ag", "area_percent_of_strongest": null, "kinetic_energy_and_motion": "H 91%; turns H₂O groups"}, {"frequency_cm-1": 931, "symmetry": "Ag", "area_percent_of_strongest": null, "kinetic_energy_and_motion": "H 88%; turns H₂O groups"}, {"frequency_cm-1": 985, "symmetry": "Ag", "area_percent_of_strongest": null, "kinetic_energy_and_motion": "O 82%, S 18%; stretches S–O"}, {"frequency_cm-1": 1033, "symmetry": "Ag", "area_percent_of_strongest": null, "kinetic_energy_and_motion": "O 71%, S 24%; stretches S–O"}, {"frequency_cm-1": 1112, "symmetry": "Ag", "area_percent_of_strongest": null, "kinetic_energy_and_motion": "O 58%, S 42%; stretches S–O antisymmetrically"}, {"frequency_cm-1": 1183, "symmetry": "Ag", "area_percent_of_strongest": null, "kinetic_energy_and_motion": "O 54%, S 44%; stretches S–O antisymmetrically"}, {"frequency_cm-1": 1654, "symmetry": "Ag", "area_percent_of_strongest": null, "kinetic_energy_and_motion": "H 93%; bends H₂O groups"}, {"frequency_cm-1": 3322, "symmetry": "Ag", "area_percent_of_strongest": null, "kinetic_energy_and_motion": "H 94%; stretches O–H"}, {"frequency_cm-1": 3454, "symmetry": "Ag", "area_percent_of_strongest": null, "kinetic_energy_and_motion": "H 94%; stretches O–H"}], "optical_modes_by_where_symmetry_allows_them": {"Raman": "24Ag", "infrared": "27Au"}, "mean_electronic_permittivity_in_PBEsol": null}, "structure": {"cell": {"a": 5.002, "b": 5.213, "c": 7.647, "alpha": 110.36, "beta": 107.89, "gamma": 87.95}, "sites": [["Cu", "1a", 0, 0, 0], ["Cu", "1h", 0.5, 0.5, 0.5], ["H", "2i", 0.006, 0.451, 0.6746], ["H", "2i", 0.1915, 0.58, 0.2111], ["S", "2i", 0.3879, 0.0796, 0.7611], ["O", "2i", 0.1493, 0.4635, 0.2787], ["O", "2i", 0.254, 0.1778, 0.918], ["O", "2i", 0.2792, 0.211, 0.6156], ["O", "2i", 0.301, 0.8394, 0.1487], ["O", "2i", 0.338, 0.7768, 0.6746]], "relaxed_in": "r²SCAN", "starting_structure": "a measured one from the Crystallography Open Database"}, "ground_state": {"method": "r²SCAN", "program": "dft", "energy_above_hull_meV_per_atom": 0, "magnetic_order": "antiferromagnetic"}, "notes_on_the_results": {"notes": ["By the unsettled areas, the line of largest area, at 1183 cm⁻¹ and of symmetry Ag, has an efficiency of 3273 × 10⁻⁹ per cm and steradian, and 17% of the area of all the lines. Together, they have 19236 × 10⁻⁹ per cm and steradian.", "The line at 83 cm⁻¹ is 73% as strong as the strongest, so the calculation's error could make them change places.", "In the vibration at 1183 cm⁻¹, with the largest move of an atom taken as 0.1 Å, the first-order changes of length include −0.10 to +0.17 Å for S–O (1.46 to 1.50 Å long, and changing most at 1.46) and −0.01 to +0.04 Å for Cu–O (1.94 to 1.99 Å long, and changing most at 1.96).", "For the three strongest lines by the unsettled areas, the sites with at least 15% of the kinetic energy are: S (44%) and O3 (40%) in the Ag line at 1183 cm⁻¹; O3 (37%) and O5 (23%) in the Ag line at 83 cm⁻¹; O3 (33%), S (21%) and O1 (17%) in the Ag line at 160 cm⁻¹. An element's sites are numbered in the structure's order.", "With a least direct gap of only 0.86 eV in PBEsol, the Raman strengths are rough, and in our test a gap of 1.2 eV gave ZnO the wrong strongest line. They grow fast as a gap narrows, so any error in the gap shows in them, and a laser of 2.33 eV that is near the real gap, or above it, gives other strengths, by resonance.", "A separate calculation of its harmonic spectrum, by frozen waves, found no imaginary mode at its own wavevectors.", "The remaining notes are on the crystal's structure and ground state.", "Without a U, the gap in r²SCAN of a compound with moments on an open d shell can be several times too narrow."]}, "run_times": {"this_property": ["r²SCAN finite-difference Γ-point phonons with their ground state (36 atoms, 60 k-points, spin-polarised): 38 min on 16 vCPUs (AMD EPYC).", "PBEsol single point, 2 runs (36 atoms, spin-polarised): 17 s (30 k-points) and 43 s (120 k-points) on 16 vCPUs (Intel Xeon).", "PBEsol DFPT Raman tensors and χ⁽²⁾ with their ground state (36 atoms, 45 k-points, 96-point k-mesh for the field's response in a reduced basis, spin-polarised): 65 min on 16 vCPUs (Intel Xeon).", "PBEsol single point with band energies, 2 runs (36 atoms, 120 k-points, spin-polarised): 48 s (bands at 82 k-points) and 99 s (bands at 226 k-points) on 16 vCPUs (Intel Xeon).", "Together these used 28 vCPU-hours."]}}